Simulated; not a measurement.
{"material": "amorphous SiO₂/largely crystalline HfO₂ with an oxide layer of Tc", "family": "dipole layers between amorphous silica and largely crystalline hafnia", "design": {"dopant": "Tc", "codopant": null, "share": 50}, "added_cations_1e14_per_cm2": {"Tc": 7.26}, "method": "Learned potentials made this structure. NEP89 quenched the two films, and PET-MAD relaxed them, and then, with every mass set to 25 u, melted the middle of the stack at 5000 K, held it at 3200 K for 4.5 ps, cooled it to 1400 K in 9 ps and then to 100 K, and relaxed it. r²SCAN at 500 eV (PAW, Γ point, dipole correction) then relaxed it for up to 12 steps, towards 0.12 eV/Å. Atoms tagged 0 stayed where the potentials put them, and those tagged 2 moved as one body. The undoped stacks' and crystalline oxides' values were calculated beforehand in the DFT code, with the same PAW files. A threshold shift is the vacuum step of a blank, which is the same stack with a layer of HfO₂, less this stack's. In trials with Tc alone, no chain of bonds joined the silica to the hafnia in 8 of 11 cells. The shift of such a cell is that of two separate faces with the oxide between them, and not of a bonded gate stack.", "check_against_measurements": "This method missed its check: for six elements, differences between mean shifts were 0.32 V off, where 0.25 was allowed and predicting no change gives 0.44. That supports a large change's direction, and not its size. The other quantities are unchecked. No measured shift was compared for Tc.", "limits": "There is no silicon channel, gate metal or fixed charge, and the layer was put at the interface by hand. The potentials have no explicit long-range electrostatics. PET-MAD's energies favour large dipoles more than r²SCAN's do, so it probably exaggerates differences between layers. The slab's free faces can set its gap. The melt's height is fixed by an assumed volume for each oxide, which the added thickness mostly repeats.", "note": "This is one small glass. Its step scatters from glass to glass by 0.6 to 1.2 V, depending on the layer, so only the mean of many is a prediction. A state's shares are as the DFT code divides it among the atoms, and another division would give other shares.", "zero_of_the_shifts": "The blank only adds HfO₂ to HfO₂, which should shift nothing, yet its vacuum step lies 0.26 ± 0.05 V from that of the stack with no layer, for an unknown cause. So the zero of these shifts is unsure by about that much, and those from the blank were mostly more negative than the measured ones.", "left_out_of_the_mean_because": "the gap was under 0.2 eV", "r2SCAN": {"vacuum_step_hafnia_less_silica_eV": -3.479, "slab_gap_eV": 0.028, "highest_filled_state_shares": {"O": 0.96, "Si": 0.04, "Hf": 0.0, "Tc": 0.0}, "lowest_empty_state_shares": {"O": 0.45, "Si": 0.0, "Hf": 0.04, "Tc": 0.5}, "threshold_shift_V": 1.853, "largest_force_left_eV_per_angstrom": 0.109, "dopants": {"Tc": {"effective_coordination_number": 3.92, "oxygen_bond_angstrom": 1.722, "share_of_its_oxygens_on_Si": 0.06, "share_of_its_oxygens_on_Hf": 0.48}}, "Si_O_Si_bridges": 47, "oxygens_on_one_Si": 3, "O_O_bonds": 0}, "structure_from_the_learned_potentials": {"cell_angstrom": [10.5, 10.5, 33.0], "elements": "O Si O O O O O O O O O O O Si Si Si O O Si Si O O O O Si Si O Si Si O Si O Si O O O O Si O Si Si O O O Si O O O O O Si O O O O O O O Si O Si O Si O O Si Si Si Si O O O O Hf O O O Hf O O O Hf O O Hf O O Hf Hf O O Hf O O O O Hf O O O O Hf Hf O Hf O Hf Hf O Hf O O O Hf O O Hf O O Hf O O O Hf Hf O Hf O O O O Hf Hf O O Hf O O O O O Hf O O O O O O O O O O O O Tc O Tc Tc O Tc O Tc O Tc O Tc O O O O O O O O Tc O O O O O", "tags": "100110001110111100110010000011100110110001111101011010011110000111001100121121222111221122211111122121222221211212221121221121112212211221112221111111111111111111111111111111111111", "positions_angstrom": [[7.778, 9.363, 12.352], [8.002, 7.991, 6.373], [7.133, 3.147, 7.744], [7.908, 6.552, 9.83], [0.677, 4.333, 9.886], [8.863, 3.274, 5.836], [6.727, 7.056, 5.986], [1.797, 2.548, 8.823], [10.044, 7.798, 12.542], [4.166, 5.67, 12.949], [1.334, 6.581, 10.882], [3.029, 1.208, 6.909], [10.249, 10.341, 12.249], [6.425, 10.237, 12.07], [9.158, 3.839, 12.058], [3.045, 6.55, 13.726], [7.755, 9.486, 5.711], [6.931, 1.698, 5.487], [4.482, 4.776, 11.629], [3.601, 9.322, 12.412], [6.109, 5.636, 8.119], [7.339, 0.576, 7.847], [9.587, 2.847, 10.91], [2.779, 5.827, 8.724], [5.842, 5.8, 6.532], [6.678, 1.872, 8.614], [9.803, 2.257, 8.292], [6.895, 0.259, 6.289], [4.859, 9.13, 9.786], [1.473, 6.119, 13.413], [0.414, 6.474, 12.216], [10.271, 7.116, 8.504], [10.006, 3.238, 6.973], [2.464, 10.458, 12.442], [5.076, 3.295, 11.921], [5.298, 10.439, 6.291], [5.593, 5.529, 10.716], [6.539, 2.66, 11.652], [10.113, 4.796, 7.419], [2.876, 5.554, 7.125], [8.895, 7.682, 9.162], [6.901, 2.248, 10.138], [7.545, 3.841, 12.106], [5.981, 10.099, 10.493], [9.321, 9.091, 11.861], [2.87, 1.432, 15.991], [8.03, 8.326, 7.958], [3.07, 4.558, 10.915], [1.516, 6.285, 6.54], [5.101, 9.773, 12.895], [1.076, 0.786, 12.196], [4.183, 9.732, 8.456], [6.719, 1.28, 12.48], [0.881, 2.665, 6.324], [4.234, 6.1, 6.401], [9.271, 8.797, 10.262], [3.166, 8.107, 13.361], [3.719, 8.806, 10.879], [1.94, 5.303, 10.031], [3.01, 3.944, 6.931], [10.464, 6.344, 7.08], [6.355, 4.455, 5.717], [4.367, 0.51, 7.494], [9.799, 5.308, 12.106], [1.073, 1.535, 10.794], [6.308, 6.353, 9.54], [2.219, 2.569, 7.243], [7.271, 3.165, 6.131], [0.377, 2.664, 9.719], [5.602, 7.779, 9.392], [9.401, 7.14, 6.074], [5.075, 1.674, 8.397], [3.693, 9.931, 23.179], [9.108, 9.97, 27.085], [2.409, 2.047, 21.687], [7.396, 9.702, 23.715], [5.608, 8.506, 25.692], [9.12, 0.453, 23.415], [2.108, 0.729, 25.505], [2.109, 3.255, 25.693], [7.358, 0.763, 27.461], [0.274, 8.484, 22.061], [0.153, 1.904, 16.501], [5.956, 3.998, 22.732], [7.357, 7.388, 25.982], [3.856, 6.014, 27.453], [8.449, 3.648, 16.409], [1.64, 5.354, 16.152], [2.108, 9.972, 27.086], [3.859, 8.822, 27.513], [9.106, 0.724, 25.502], [5.69, 0.342, 23.394], [9.224, 7.051, 21.956], [3.995, 8.476, 19.888], [0.396, 9.8, 23.609], [8.397, 4.126, 22.658], [7.441, 8.27, 22.116], [3.858, 0.764, 27.456], [2.108, 8.504, 25.694], [7.338, 6.858, 23.764], [5.609, 5.98, 25.5], [5.489, 5.815, 23.428], [3.858, 2.139, 25.986], [9.108, 3.25, 25.697], [5.608, 4.723, 27.082], [7.355, 3.574, 27.512], [3.856, 7.39, 25.983], [2.041, 5.984, 23.387], [7.357, 8.822, 27.508], [4.129, 3.028, 22.224], [3.873, 1.879, 23.862], [0.359, 3.571, 27.512], [5.741, 1.723, 21.848], [5.609, 9.973, 27.085], [9.11, 8.501, 25.694], [0.355, 6.012, 27.462], [4.043, 8.337, 21.968], [3.924, 7.185, 23.846], [9.111, 5.973, 25.501], [1.94, 0.69, 23.306], [2.102, 5.978, 25.503], [3.859, 3.573, 27.511], [6.098, 10.325, 18.764], [1.7, 1.136, 19.989], [0.358, 7.384, 25.987], [1.397, 10.218, 21.36], [9.366, 5.742, 23.42], [9.034, 9.568, 21.82], [0.359, 8.821, 27.513], [7.357, 6.015, 27.453], [3.632, 0.617, 19.557], [2.108, 4.722, 27.085], [7.357, 2.136, 25.987], [0.12, 2.494, 19.846], [4.244, 3.919, 20.327], [0.358, 2.136, 25.986], [5.608, 3.256, 25.691], [0.486, 4.739, 17.935], [8.03, 6.379, 17.614], [0.293, 1.792, 23.834], [5.611, 0.73, 25.504], [9.108, 4.721, 27.085], [0.356, 0.761, 27.457], [7.336, 1.792, 23.841], [7.397, 7.743, 20.026], [1.173, 7.602, 17.271], [9.295, 8.975, 17.634], [5.572, 6.969, 21.847], [5.782, 9.484, 21.831], [1.122, 10.283, 18.493], [2.478, 2.751, 18.69], [7.545, 5.398, 14.576], [3.175, 5.202, 17.804], [5.035, 3.073, 17.731], [0.325, 8.718, 18.251], [3.13, 6.329, 15.307], [4.512, 9.787, 18.765], [1.305, 1.405, 15.36], [7.18, 3.339, 20.333], [7.392, 2.871, 21.911], [1.704, 3.686, 15.428], [6.768, 6.885, 18.614], [3.857, 9.675, 17.238], [0.211, 4.259, 19.573], [10.14, 5.688, 15.494], [3.844, 3.827, 18.616], [9.393, 3.435, 13.734], [5.751, 7.956, 17.759], [3.616, 4.743, 23.118], [0.2, 8.073, 19.853], [2.132, 7.444, 21.94], [8.668, 1.657, 21.734], [0.984, 10.241, 15.284], [9.266, 4.957, 20.051], [8.885, 4.54, 15.067], [1.025, 1.773, 13.524], [5.821, 5.524, 19.016], [0.362, 7.221, 23.877], [0.549, 4.754, 23.176], [1.453, 4.916, 20.514]]}, "structure_after_r2SCAN": {"cell_angstrom": [10.5, 10.5, 33.0], "elements": "O Si O O O O O O O O O O O Si Si Si O O Si Si O O O O Si Si O Si Si O Si O Si O O O O Si O Si Si O O O Si O O O O O Si O O O O O O O Si O Si O Si O O Si Si Si Si O O O O Hf O O O Hf O O O Hf O O Hf O O Hf Hf O O Hf O O O O Hf O O O O Hf Hf O Hf O Hf Hf O Hf O O O Hf O O Hf O O Hf O O O Hf Hf O Hf O O O O Hf Hf O O Hf O O O O O Hf O O O O O O O O O O O O Tc O Tc Tc O Tc O Tc O Tc O Tc O O O O O O O O Tc O O O O O", "tags": "100110001110111100110010000011100110110001111101011010011110000111001100121121222111221122211111122121222221211212221121221121112212211221112221111111111111111111111111111111111111", "positions_angstrom": [[7.766, 9.305, 12.365], [8.002, 7.991, 6.373], [7.133, 3.147, 7.744], [7.93, 6.538, 9.842], [0.68, 4.27, 9.856], [8.863, 3.274, 5.836], [6.727, 7.056, 5.986], [1.797, 2.548, 8.823], [9.973, 7.657, 12.546], [4.144, 5.643, 12.875], [1.344, 6.446, 10.989], [3.029, 1.208, 6.909], [10.271, 10.21, 12.268], [6.423, 10.194, 12.069], [9.151, 3.693, 12.092], [3.098, 6.518, 13.725], [7.755, 9.486, 5.711], [6.931, 1.698, 5.487], [4.495, 4.73, 11.577], [3.616, 9.255, 12.374], [6.109, 5.636, 8.119], [7.339, 0.576, 7.847], [9.616, 2.761, 10.919], [2.779, 5.827, 8.724], [5.842, 5.8, 6.532], [6.678, 1.872, 8.614], [9.803, 2.257, 8.292], [6.895, 0.259, 6.289], [4.877, 9.101, 9.765], [1.459, 6.083, 13.562], [0.397, 6.354, 12.3], [10.271, 7.116, 8.504], [10.006, 3.238, 6.973], [2.482, 10.391, 12.329], [5.076, 3.253, 11.919], [5.298, 10.439, 6.291], [5.612, 5.5, 10.7], [6.531, 2.613, 11.64], [10.113, 4.796, 7.419], [2.876, 5.554, 7.125], [8.895, 7.682, 9.162], [6.918, 2.21, 10.14], [7.548, 3.801, 12.063], [5.966, 10.087, 10.5], [9.303, 8.995, 11.877], [2.98, 1.247, 15.699], [8.03, 8.326, 7.958], [3.096, 4.466, 10.853], [1.516, 6.285, 6.54], [5.095, 9.726, 12.894], [1.07, 0.664, 12.075], [4.183, 9.732, 8.456], [6.722, 1.239, 12.482], [0.881, 2.665, 6.324], [4.234, 6.1, 6.401], [9.275, 8.777, 10.276], [3.151, 8.072, 13.36], [3.76, 8.7, 10.864], [1.954, 5.245, 10.022], [3.01, 3.944, 6.931], [10.464, 6.344, 7.08], [6.355, 4.455, 5.717], [4.367, 0.51, 7.494], [9.873, 5.11, 12.284], [0.988, 1.343, 10.633], [6.333, 6.34, 9.533], [2.219, 2.569, 7.243], [7.271, 3.165, 6.131], [0.331, 2.591, 9.682], [5.646, 7.773, 9.372], [9.401, 7.14, 6.074], [5.075, 1.674, 8.397], [3.382, 9.445, 22.799], [8.814, 9.448, 26.706], [2.13, 1.602, 21.315], [7.101, 9.226, 23.347], [5.313, 7.984, 25.313], [8.828, -0.012, 23.028], [1.814, 0.207, 25.126], [1.814, 2.733, 25.314], [7.064, 0.242, 27.082], [-0.011, 8.022, 21.675], [0.297, 1.699, 16.363], [5.684, 3.517, 22.376], [7.063, 6.866, 25.603], [3.562, 5.492, 27.074], [8.429, 3.235, 16.46], [1.54, 5.198, 15.77], [1.814, 9.45, 26.708], [3.565, 8.3, 27.134], [8.812, 0.202, 25.123], [5.387, -0.129, 23.007], [8.936, 6.587, 21.587], [3.712, 8.041, 19.502], [0.127, 9.32, 23.222], [8.136, 3.654, 22.26], [7.154, 7.808, 21.768], [3.564, 0.242, 27.078], [1.814, 7.983, 25.315], [7.044, 6.367, 23.399], [5.314, 5.459, 25.121], [5.198, 5.335, 23.043], [3.564, 1.617, 25.607], [8.814, 2.728, 25.318], [5.314, 4.201, 26.703], [7.061, 3.052, 27.133], [3.562, 6.868, 25.604], [1.746, 5.498, 22.986], [7.063, 8.3, 27.129], [3.863, 2.556, 21.834], [3.597, 1.393, 23.478], [0.065, 3.049, 27.133], [5.448, 1.233, 21.464], [5.315, 9.451, 26.706], [8.815, 7.979, 25.315], [0.061, 5.49, 27.083], [3.748, 7.857, 21.583], [3.626, 6.698, 23.466], [8.817, 5.452, 25.122], [1.655, 0.217, 22.905], [1.808, 5.456, 25.124], [3.564, 3.051, 27.132], [5.88, 9.872, 18.463], [1.466, 0.716, 19.605], [0.063, 6.862, 25.608], [1.111, 9.783, 20.963], [9.074, 5.258, 23.034], [8.749, 9.1, 21.468], [0.064, 8.299, 27.134], [7.063, 5.493, 27.074], [3.419, 0.194, 19.241], [1.813, 4.2, 26.706], [7.062, 1.615, 25.608], [-0.089, 2.081, 19.396], [4.068, 3.466, 19.958], [0.064, 1.614, 25.607], [5.314, 2.734, 25.312], [0.424, 4.416, 17.603], [7.862, 6.084, 17.28], [0.005, 1.306, 23.46], [5.316, 0.208, 25.126], [8.814, 4.199, 26.706], [0.062, 0.24, 27.078], [7.046, 1.308, 23.466], [7.136, 7.391, 19.675], [0.949, 7.234, 16.928], [9.065, 8.631, 17.192], [5.283, 6.495, 21.472], [5.478, 9.009, 21.478], [0.901, 9.86, 18.111], [2.293, 2.318, 18.308], [7.282, 4.909, 14.657], [3.024, 4.86, 17.575], [4.851, 2.749, 17.319], [0.054, 8.335, 17.87], [3.21, 6.185, 15.283], [4.288, 9.368, 18.42], [1.388, 1.253, 15.136], [6.892, 2.846, 19.947], [7.11, 2.395, 21.523], [1.728, 3.494, 15.184], [6.559, 6.506, 18.263], [3.678, 9.317, 16.875], [0.039, 3.854, 19.18], [9.932, 5.381, 15.339], [3.644, 3.41, 18.248], [9.252, 3.112, 13.73], [5.483, 7.536, 17.425], [3.334, 4.264, 22.726], [-0.133, 7.682, 19.461], [1.836, 6.975, 21.55], [8.39, 1.17, 21.352], [1.034, 10.106, 14.946], [9.079, 4.542, 19.628], [8.704, 4.157, 15.092], [1.052, 1.734, 13.336], [5.708, 5.102, 18.685], [0.08, 6.735, 23.5], [0.254, 4.275, 22.797], [1.252, 4.431, 20.214]]}, "run_times": ["melt and quench of 2 cells with the learned potential PET-MAD, 64 runs (180 atoms): 2,883 to 8,793 s each on 4 vCPUs (AMD EPYC, Intel Xeon).", "r²SCAN relaxation, 114 runs (180 atoms): 167 to 1,161 s each on 16 vCPUs (AMD EPYC, Intel Xeon).", "HSE06 single point, 4 runs (180 atoms): 916 to 1,909 s each on 16 vCPUs (AMD EPYC, Intel Xeon).", "r²SCAN relaxation (180 atoms): 895 s on 16 vCPUs (AMD EPYC)."]}